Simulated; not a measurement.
{"formula": "Sc3Si5", "space_group": "Fdd2", "property": "Bader charges", "method": {"name": "r²SCAN, with Bader's analysis of the density", "program": "our DFT code", "known_error": "In our tests on over 100 crystals, our DFT code's and VASP's mean charges of an element differed by 0.01 e in the median, and by about 0.3 e at most, in perchlorates, where our DFT code's match a calculation with all the electrons."}, "notes": ["Sites are numbered by element in the order of the structure's list, and are given only where an element's atoms differ by 0.05 e or more.", "A Bader charge is not an oxidation state: in a salt it's usually smaller, and in an alloy it also counts how the atoms share the space.", "Our own script averages the atoms' charges, and gives any maximum of the density on a bond between two like atoms of a non-metal or metalloid to those atoms.", "Electrons between the atoms, as in an electride, count as an atom's unless the density has a maximum there."], "structure": {"cell": {"a": 5.33, "b": 15.997, "c": 12.754}, "sites": [["Sc", "8a", 0, 0, 0], ["Sc", "16b", 0.0137, 0.1691, 0.5058], ["Si", "8a", 0, 0, 0.448], ["Si", "16b", 0.0001, 0.1644, 0.0871], ["Si", "16b", 0.055, 0.183, 0.9036]], "relaxed_in": "r²SCAN", "starting_structure": "a calculated one from the Alexandria database"}, "values": {"mean_charges_e": {"Sc": 1.49, "Si": -0.89}, "charges_of_unlike_sites_e": {"Si1": -0.82, "Si2": -1.05, "Si3": -0.77}, "mean_basin_volumes_Å3": {"Sc": 11.1, "Si": 20.5}}, "ground_state": {"method": "r²SCAN", "program": "our DFT code", "energy_above_hull_meV_per_atom": 31, "magnetic_order": "none"}, "run_times": {"this_property": ["Our DFT code, r²SCAN single point with Bader charges (16 atoms, 320 k-points): 23 s on 16 vCPUs (Intel Xeon)."]}}